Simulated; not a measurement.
{"formula": "BaPt(AsO4)2", "space_group": "C2/m", "property": "refractive index and optical absorption", "method": {"name": "r²SCAN by independent particles, moved to HSE06's gap, without excitons, local fields, phonons or spin–orbit coupling", "program": "dft", "known_error": "In our tests on 54 crystals with direct gaps over 1.2 eV, it missed the refractive index measured below the gap by 3% on average, while Abbe numbers were about a quarter too high, and absorption near the edge was often only half the measured."}, "notes": ["If p, d or f levels of Pt form a band edge, spin–orbit coupling mixes them, which can brighten a weak or forbidden transition, though not one that parity forbids, and can shrink the spread between polarisations.", "If this gap lies between the filled and the empty d levels of Pt, excitations within that shell can absorb light far below it.", "The onsets share the error of HSE06's gap. We have no test on such crystals, and in our tests on nine compounds of Pd, Pt or Ir without moments, none an oxide, fluoride or chloride, HSE06 missed the measured gap by 0.3 eV on average, either way.", "Coordinates of k are in the reciprocal axes of the conventional cell.", "The remaining notes are on the crystal's structure and ground state.", "In our tests on compounds of Rh, Ir, Pd, Pt or Au with oxygen or a halogen, the gap in r²SCAN was typically 30 to 50% narrower than HSE06's, which may itself be too wide."], "caution": "Some of these results are doubtful; see the notes after them.", "values": {"refractive_index_at_long_wavelengths": 1.92, "electronic_permittivity": 3.69, "refractive_index_at_589_nm": 1.96, "refractive_index_at_589_nm_by_polarisation": {"at 16° from a": 1.94, "along b": 1.95, "at 11° from c": 2.01}, "birefringence_at_long_wavelengths": 0.067, "birefringence_at_589_nm": 0.072, "abbe_number": 30, "onset_of_direct_absorption_at_1_per_μm_eV": 4.43, "onset_above_band_gap_eV": 1.1, "onset_of_direct_absorption_at_10_per_μm_eV": 5.07, "direct_absorption_at_589_nm_per_μm": 0, "efficiency_of_an_ideal_solar_cell_0.5_μm_thick_by_direct_absorption_percent": 0.1}, "structure": {"cell": {"a": 8.154, "b": 5.436, "c": 7.888, "beta": 95.17}, "sites": [["Ba", "2a", 0, 0, 0], ["Pt", "2c", 0, 0, 0.5], ["As", "4i", 0.3732, 0, 0.6948], ["O", "4i", 0.2443, 0, 0.5148], ["O", "4i", 0.312, 0, 0.8899], ["O", "8j", 0.0001, 0.2466, 0.3108]], "relaxed_in": "r²SCAN", "starting_structure": "a calculated one, made by putting other elements into a structure from the Materials Project or the Crystallography Open Database and relaxing it with the learned potential PET-OMat"}, "ground_state": {"method": "r²SCAN", "program": "dft", "energy_above_hull_meV_per_atom": 21, "magnetic_order": "none"}, "notes_on_the_results": {"notes": ["Every transition is moved up by 1.35 eV, which makes the least direct gap 3.52 eV, as in HSE06. The band gap in HSE06 is 3.34 eV, and without phonons nothing is absorbed between the two.", "The transition across r²SCAN's least direct gap, at the zone-boundary point k = (1, 0, 0), is forbidden or nearly so: its Kane energy 2|p|²/m is under 0.01 eV. The first transition at that point whose mean Kane energy is 1 eV or more lies 2.51 eV higher.", "Direct absorption that is under 1 per μm, but can still matter in a thick piece, begins at the least direct gap of 3.52 eV.", "Some polarisation reaches 1 per μm at 3.94 eV, but from 3.95 to 4.38 eV none does, and only at 4.58 eV do they all. The first polarisation lies along b and the last perpendicular to the ab plane, 90° apart. In between, the strongest absorption falls back to 0.61 per μm, at 4.16 eV.", "Up to 11 eV, the mean ε₂, smoothed, has peaks of 0.35 at 4.6 eV, 4.4 at 6.4 eV and 2.8 at 9.8 eV.", "Spin–orbit coupling, which is left out, widens the least direct gap by 0.08 eV, and may move the onsets by as much.", "A weaker band lies below the main absorption, and the onset at 1 per μm may be either's."]}, "run_times": {"this_property": ["HSE06 single point with band energies (12 atoms, 63 k-points, bands at 7 k-points): 25 s on 16 vCPUs (AMD EPYC).", "r²SCAN single point with independent-particle optics, 2 runs (12 atoms, 96 k-points): 15 s (1 k-point for the optics, 28 empty bands) and 5.0 min (48 empty bands) on 4 vCPUs (AMD EPYC).", "Together these used 28 vCPU-minutes."]}}